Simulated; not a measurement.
{"formula": "SiS2", "space_group": "P2_1/c", "property": "band gap", "method": {"name": "HSE06, without phonons or spin–orbit coupling, but for the values that name the coupling", "program": "dft"}, "notes": ["HSE06's band edges were sought on its k-mesh, at points where the ground state's bands lie at or near their edges, and where its own levels pointed to a narrower gap. So a place that symmetry doesn't fix is usually taken from those bands, and is only rough.", "Coordinates of k are in the reciprocal axes of the conventional cell."], "structure": {"cell": {"a": 6.191, "b": 7.816, "c": 5.843, "beta": 103.74}, "sites": [["Si", "4e", 0.1223, 0.1352, 0.117], ["S", "4e", 0.2287, 0.6064, 0.5114], ["S", "4e", 0.252, 0.1412, 0.4902]], "relaxed_in": "r²SCAN+rVV10", "starting_structure": "a calculated one from the Materials Project"}, "values": {"band_gap_eV": 4.08, "gap_type": "indirect", "valence_top_at": "near k = (0.39, 0.39, 0.38)", "conduction_bottom_at": "Γ", "least_direct_gap_eV": 4.29, "least_direct_gap_at": "Γ", "band_gap_with_spin_orbit_eV": 4.08}, "ground_state": {"method": "r²SCAN+rVV10", "program": "dft", "energy_above_hull_meV_per_atom": 0, "band_gap_eV": 3.36, "magnetic_order": "none"}, "notes_on_the_results": {"notes": ["Spin–orbit coupling doesn't change the gap in r²SCAN on this structure, and so is taken not to change HSE06's."], "on_the_method": {"known_error": "In our tests on crystals other than halides to which it gave 4 to 6 eV, HSE06 missed 14 measured band gaps by 0.4 eV on average, nearly always too narrow, and 28 edges of absorption by as much, either way."}}, "run_times": {"this_property": ["HSE06 single point with band energies (12 atoms, 20 k-points, bands at 5 k-points): 68 s on 16 vCPUs (Intel Xeon).", "r²SCAN single point, 2 runs (12 atoms): 7 s (36 k-points) and 20 s (150 k-points) on 4 vCPUs (Intel Xeon).", "r²SCAN single point with band energies (12 atoms, 36 k-points, bands at 109 k-points): 6 s on 16 vCPUs (AMD EPYC).", "r²SCAN single point with band energies (12 atoms, 36 k-points, bands at 20 k-points): 7 s on 4 vCPUs (AMD EPYC).", "r²SCAN+SOC single point with band energies (12 atoms, 36 k-points, with a search for the band edges): 2.2 min on 16 vCPUs (AMD EPYC).", "Together these used 57 vCPU-minutes.", "Of these, the runs added for a study of the band edges with spin–orbit coupling used 39 vCPU-minutes."]}}